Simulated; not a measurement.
{"formula": "C10H18O3", "space_group": "P-1", "property": "Bader charges", "method": {"name": "r²SCAN+rVV10, with Bader's analysis of the density", "program": "our DFT code", "known_error": "In our tests on over 100 crystals, our DFT code's and VASP's mean charges of an element differed by 0.01 e in the median, and by about 0.3 e at most, in perchlorates, where our DFT code's match a calculation with all the electrons."}, "notes": ["Sites are numbered by element in the order of the structure's list, and are given only where an element's atoms differ by 0.05 e or more.", "A Bader charge is not an oxidation state: in a salt it's usually smaller, and in an alloy it also counts how the atoms share the space.", "Our own script averages the atoms' charges, and gives any maximum of the density on a bond between two like atoms of a non-metal or metalloid to those atoms.", "The remaining notes are on the crystal's structure and ground state.", "In a crystal of molecules, the gap in r²SCAN+rVV10 was typically 35 to 45% narrower than by G₀W₀ in our tests."], "values": {"mean_charges_e": {"C": 0.22, "H": 0.08, "O": -1.23}, "charges_of_unlike_sites_e": {"C1": 1.66, "C2": 0.01, "C3": 0.02, "C4": -0.02, "C5": -0.02, "C6": -0.01, "C7": -0.03, "C8": 0.48, "C9": 0.03, "C10": 0.1, "H1": 0.01, "H2": 0.0, "H3": 0.65, "H4": 0.0, "H5": 0.0, "H6": 0.0, "H7": 0.01, "H8": 0.0, "H9": 0.03, "H10": 0.06, "H11": -0.01, "H12": 0.0, "H13": 0.02, "H14": -0.01, "H15": 0.63, "H16": 0.0, "H17": 0.07, "H18": -0.01, "O1": -1.24, "O2": -1.27, "O3": -1.18}, "mean_basin_volumes_Å3": {"C": 7.7, "H": 6.1, "O": 16.5}}, "structure": {"cell": {"a": 5.62, "b": 6.119, "c": 15.518, "alpha": 88.33, "beta": 92.39, "gamma": 63.1}, "sites": [["C", "2i", 0.011, 0.293, 0.4166], ["C", "2i", 0.1954, 0.5861, 0.7381], ["C", "2i", 0.2361, 0.6164, 0.643], ["C", "2i", 0.2398, 0.8667, 0.0974], ["C", "2i", 0.2814, 0.4143, 0.9201], ["C", "2i", 0.3529, 0.7104, 0.2972], ["C", "2i", 0.4092, 0.0523, 0.8284], ["C", "2i", 0.4555, 0.3635, 0.6224], ["C", "2i", 0.4777, 0.4207, 0.7793], ["C", "2i", 0.4813, 0.2536, 0.8566], ["H", "2i", 0.0647, 0.4985, 0.7438], ["H", "2i", 0.0997, 0.7614, 0.7682], ["H", "2i", 0.1241, 0.2369, 0.5381], ["H", "2i", 0.0753, 0.4922, 0.8929], ["H", "2i", 0.0895, 0.9866, 0.1395], ["H", "2i", 0.1802, 0.7288, 0.0762], ["H", "2i", 0.2155, 0.1274, 0.7923], ["H", "2i", 0.2346, 0.9787, 0.0404], ["H", "2i", 0.2017, 0.6487, 0.3083], ["H", "2i", 0.3223, 0.7437, 0.6336], ["H", "2i", 0.2947, 0.3075, 0.9795], ["H", "2i", 0.3222, 0.5665, 0.9376], ["H", "2i", 0.2492, 0.9097, 0.2871], ["H", "2i", 0.3994, 0.9469, 0.8852], ["H", "2i", 0.4832, 0.0347, 0.6099], ["H", "2i", 0.4416, 0.0757, 0.2123], ["H", "2i", 0.4492, 0.6318, 0.4369], ["H", "2i", 0.5577, 0.5401, 0.8056], ["O", "2i", 0.0379, 0.7265, 0.5022], ["O", "2i", 0.2332, 0.2451, 0.3923], ["O", "2i", 0.3354, 0.1995, 0.6142]], "relaxed_in": "r²SCAN+rVV10", "starting_structure": "a measured one from the Crystallography Open Database"}, "ground_state": {"method": "r²SCAN+rVV10", "program": "our DFT code", "energy_above_hull_meV_per_atom": 88, "magnetic_order": "none"}, "notes_on_the_results": {"notes": ["The remaining notes are on the crystal's structure and ground state.", "Its volume ends 8% smaller than in the measured structure from which it began. The calculation leaves out thermal and zero-point expansion."]}, "run_times": {"this_property": ["Our DFT code, r²SCAN+rVV10 single point with Bader charges (62 atoms, 96 k-points): 32 s on 16 vCPUs (AMD EPYC)."]}}